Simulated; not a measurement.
{"formula": "Pr9Sb5O5", "space_group": "P4/n", "property": "optical response and colour of a metal", "method": {"name": "r²SCAN+rVV10", "program": "our DFT code", "known_error": "In our tests on 21 metals, its reflectance near 633 nm missed the measured one by 4 percentage points in the median, but by 19 to 28 in copper, TiN and AuAl₂, and in an earlier test by 38 in VN."}, "notes": ["The spectrum is that of independent particles, without local fields or spin–orbit coupling. The free electrons' damping isn't calculated, but taken as 0.1 eV. The transitions between bands are smeared by 0.1 eV, and their lifetimes, which would smooth peaks and dips, are left out.", "A reflectance is a flat surface's at normal incidence, and the colour is that of its mirror reflection in daylight. They and ε are means over polarisations. The film is free-standing and has that mean ε, and the sunlight is AM1.5G. The sphere is far smaller than the wavelength, and a value for a range is a mean over photon energy.", "The 4f electrons of Pr are held in the core, so every transition from or to them is missing.", "The lowest plasmon is taken as the first energy at which ε₁ rises through zero with an ε₂ under 2, or under 5 if that zero is sharp. The strongest peak of energy loss can lie far higher. Over 8 eV ε₁ often grazes zero, so the plasmon can be many eV wide, and another zero could have counted. Its energy hasn't been tested against measurement.", "The remaining notes are on the crystal's structure and ground state.", "Pr is calculated as trivalent, with its 4f electrons held in the core, so their moment and levels are left out. Its PAW file is pslibrary's, regenerated with an added f projector that was set by agreement with VASP.", "The ground state's values with spin–orbit coupling are our DFT code's without it, plus the changes that VASP finds in r²SCAN, since our DFT code can't add it with our PAW files that hold 4f electrons in the core."], "values": {"unscreened_plasma_energy_of_free_electrons_eV": 2.08, "least_unscreened_plasma_energy_over_polarisations_eV": 1.05, "polarisation_of_plasmon_and_onset": "across c", "lowest_plasmon_eV": 13.2, "interband_onset_eV": null, "reflectance_percent": {"450 nm": 34, "550 nm": 37, "633 nm": 34, "650 nm": 33}, "permittivity_at_633_nm": {"ε1": 12, "ε2": 6.1}, "interband_ε2": {"0.5 eV": 6.6, "0.75 eV": 2.3, "1 eV": 2.1, "1.25 eV": 2.1, "1.5 eV": 2.7, "2 eV": 6.5, "3 eV": 8.4, "5 eV": 8.0}, "colour_CIELAB": {"L*": 67, "a*": -4, "b*": 3, "C*": 4}, "sunlight_absorbed_by_an_opaque_piece_percent": 67, "daylight_through_a_10_nm_film_percent": 39, "width_of_hyperbolic_range_eV": 0.24, "absorption_of_a_small_sphere_in_water_um2_per_um3": {"400 to 700 nm": 11, "700 to 1350 nm": 4.3}, "mean_interband_ε2_from_800_to_2500_nm": 2.6}, "structure": {"origin_choice": 2, "cell": {"a": 10.285, "c": 9.262}, "sites": [["Pr", "2c", 0.25, 0.25, 0.1675], ["Pr", "8g", 0.0235, 0.1686, 0.5013], ["Pr", "8g", 0.0462, 0.6469, 0.1546], ["Sb", "2c", 0.25, 0.25, 0.814], ["Sb", "8g", 0.0531, 0.653, 0.7988], ["O", "2c", 0.25, 0.25, 0.4324], ["O", "8g", 0.025, 0.6289, 0.4094]], "relaxed_in": "r²SCAN+rVV10", "starting_structure": "a measured one from the Crystallography Open Database"}, "ground_state": {"method": "r²SCAN+rVV10", "program": "our DFT code", "energy_above_hull_meV_per_atom": 0, "magnetic_order_without_4f_moments": "none"}, "notes_on_the_results": {"notes": ["The free electrons' plasma energy is 2.08 eV (2.4 across c and 1.1 along c). The plasmon is given for light polarised across c, where the crystal conducts best. That polarisation's ε₁ first rises through zero at 0.96 eV, but with an ε₂ of 2.7 that is too damped to count as a plasmon. With such a loss a zero counts only if its width is under a fifth of its energy, and this one's width is 0.21 eV, which depends on the assumed damping. The lowest zero that is sharp, or has little loss, is the plasmon at 13.20 eV.", "Up to 8 eV, the mean ε₂ of the transitions between bands has a local peak of 10 at 2.4 eV. For light polarised across c, the ε₂ of the transitions between bands is already over 1 at 0.3 eV, the lowest energy that is looked at, so no onset is given. A clear window, in which it stays under 1 just above the plasmon, is looked for only where the plasmon lies under 5 eV.", "At 633 nm, depending on the polarisation, it reflects 32% across c and 37% along c, a contrast of 5 points.", "Between 0.5 and 5 eV, a small sphere of it in water absorbs with its most prominent peak at 0.85 eV, where its cross-section for each volume is 20 μm² per μm³ and ε is −3.4 + 3.1i for the polarisation that absorbs most. By 5 eV that cross-section has risen further, to 50. The sphere's plasmon needs ε₁ near −3.5 and a small ε₂.", "From 0.61 eV to 0.85 eV the crystal is hyperbolic: ε₁ is negative for one polarisation and positive for another, and in both larger in size than ε₂. The loss matters least at 0.73 eV, where ε is −9.1 + 3.8i across c and 6.6 + 2.8i along c. Its lower end is set by the positive ε₁, and just beyond it ε is 4.3 + 4.4i along c. Its upper end is set by the negative ε₁, and just beyond it ε is −3.0 + 3.0i across c."]}, "run_times": {"this_property": ["Our DFT code, r²SCAN+rVV10 single point with independent-particle optics (38 atoms, 72 k-points, 36-point k-mesh for the optics, 563 bands, k·p interpolation between the k-points): 1.8 min on 16 vCPUs (AMD EPYC)."]}}